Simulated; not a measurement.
{"formula": "CrSe2", "space_group": "P6_3/mmc", "property": "Bader charges", "method": {"name": "r²SCAN+rVV10, with Bader's analysis of the density", "program": "our DFT code", "known_error": "In our tests on over 100 crystals, our DFT code's and VASP's mean charges of an element differed by 0.01 e in the median, and by about 0.3 e at most, in perchlorates, where our DFT code's match a calculation with all the electrons."}, "notes": ["A Bader charge is not an oxidation state: in a salt it's usually smaller, and in an alloy it also counts how the atoms share the space.", "Our own script averages the atoms' charges, and gives any maximum of the density on a bond between two like atoms of a non-metal or metalloid to those atoms.", "The remaining notes are on the crystal's structure and ground state.", "Without a U, the gap in r²SCAN+rVV10 of a compound with moments on an open d shell can be several times too narrow.", "r²SCAN+rVV10 can choose the wrong magnetic order, or give one to a crystal that really has none."], "caution": "The crystal's structure or ground state is in some doubt; see the notes after the results.", "values": {"mean_charges_e": {"Cr": 1.13, "Se": -0.57}, "mean_basin_volumes_Å3": {"Cr": 10.1, "Se": 25.3}}, "structure": {"cell": {"a": 3.3, "c": 12.868}, "sites": [["Cr", "2c", "1/3", "2/3", 0.25], ["Se", "4f", "1/3", "2/3", 0.628]], "relaxed_in": "r²SCAN+rVV10", "starting_structure": "a guess, made by putting other elements into another crystal's structure, and relaxing or resizing it with learned potentials"}, "ground_state": {"method": "r²SCAN+rVV10", "program": "our DFT code", "energy_above_hull_meV_per_atom": 150, "magnetic_order": "antiferromagnetic", "kind_of_order_is_decided_in_this_method": false}, "notes_on_the_results": {"notes": ["The remaining notes are on the crystal's structure and ground state.", "Another structure of this formula, one from the Materials Project in space group P-3m1, lies 107 meV per atom below the crystal.", "The magnetic order is undecided, since the states that were compared may fill their orbitals differently.", "In its magnetic order, a distortion strains the crystal by up to 0.8% and shifts atoms by up to 0.05 Å, which is averaged out in the structure that is given."]}, "run_times": {"this_property": ["Our DFT code, r²SCAN+rVV10 single point with Bader charges (24 atoms, 144 k-points, spin-polarised): 76 s on 16 vCPUs (AMD EPYC)."]}}